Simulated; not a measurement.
{"formula": "La5Rh2Au5", "space_group": "C2/m", "property": "Mössbauer parameters", "of": {"nucleus": "197Au"}, "method": {"name": "r²SCAN", "program": "dft", "known_error": "Those of linear gold(I) were 11 to 38% too small, and those of square-planar gold(III) up to 1.9 mm/s off, most of all where the measured one is near zero."}, "notes": ["Spin–orbit coupling is left out, which can move the gradients at and beside Au. In our tests it moved some heavy elements' by next to nothing, and Bi's in Bi₂Se₃ by over half.", "The line was fitted to shifts from −1.47 to +2.45 mm/s, so one outside that range may be further off."], "structure": {"cell": {"a": 17.196, "b": 4.063, "c": 11.953, "beta": 133.25}, "sites": [["La", "2a", 0, 0, 0], ["La", "4i", 0.1083, 0, 0.4058], ["La", "4i", 0.1901, 0, 0.8079], ["Rh", "4i", 0.3817, 0, 0.7524], ["Au", "2d", 0, 0.5, 0.5], ["Au", "4i", 0.2553, 0, 0.32], ["Au", "4i", 0.4152, 0, 0.1319]], "relaxed_in": "r²SCAN", "starting_structure": "a calculated one from the Alexandria database"}, "values": {"sites": {"Au1": {"isomer_shift_mm_per_s": null, "quadrupole_splitting_mm_per_s": -1.16, "Vzz_1e21_V_per_m2": -10.7, "asymmetry": 0.31, "Vzz_axis": "towards a neighbouring Au"}, "Au2": {"isomer_shift_mm_per_s": null, "quadrupole_splitting_mm_per_s": 3.01, "Vzz_1e21_V_per_m2": 28.3, "asymmetry": 0.16, "Vzz_axis": "at 88° to its shortest bond (to Rh)"}, "Au3": {"isomer_shift_mm_per_s": null, "quadrupole_splitting_mm_per_s": -3.28, "Vzz_1e21_V_per_m2": -30.9, "asymmetry": 0.04, "Vzz_axis": "towards a neighbouring Rh"}}}, "ground_state": {"method": "r²SCAN", "program": "dft", "energy_above_hull_meV_per_atom": 23, "magnetic_order": "none"}, "notes_on_the_results": {"notes": ["The parameters are for atoms at rest. Velocities are for the γ ray of 77.3 keV. The splitting has the sign of eQVzz, for the ground level's tabulated quadrupole moment Q of +547 mb (Stone, IAEA, INDC(NDS)-0833, 2021). A site's number counts its element's sites in the structure's order.", "At Au1 the isomer shift comes out as +5.29 mm/s.", "At Au2 the isomer shift comes out as +7.13 mm/s.", "At Au3 the isomer shift comes out as +7.23 mm/s.", "By Löwdin's projections in the DFT code, Au1's d orbitals hold 9.68 electrons, and dxy + dx²−y² − (dxz + dyz)/2 − dz² is 0.00, with z along the axis of Vzz; Au2's d orbitals hold 9.59 electrons, and dxy + dx²−y² − (dxz + dyz)/2 − dz² is 0.00, with z along the axis of Vzz; Au3's d orbitals hold 9.58 electrons, and dxy + dx²−y² − (dxz + dyz)/2 − dz² is +0.05, with z along the axis of Vzz. These counts move charge from anions to cations, so they compare only between sites with like neighbours, and to about 0.03 electron. A positive imbalance makes Vzz more positive, but uneven p orbitals, which aren't counted, often outweigh it.", "The isomer shift is against a source in Pt, from the density at the nucleus by a straight line that is fitted to the measured shifts of 12 sites. It misses those by nearly a fifth of their range, so the shift isn't given as a value."]}, "run_times": {"this_property": ["r²SCAN single point with electric field gradients (12 atoms, 648 k-points): 47 s on 16 vCPUs (Intel Xeon).", "r²SCAN single point with electric field gradients on a coarser k-mesh as a check (12 atoms, 288 k-points): 1.7 min on 4 vCPUs (Intel Xeon).", "r²SCAN single point (12 atoms, 288 k-points): 22 s on 16 vCPUs (AMD EPYC).", "Together these used 25 vCPU-minutes."]}}